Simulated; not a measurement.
{"material": "AlN with Y on 25% of the cation sites, with the dopants filling whole columns along c, stress-free", "series": ["AlN with 12 Y on cation sites, in a cell of 48 formula units, stress-free: the dopants' arrangement changes", "AlN with 12 X on cation sites, in a cell of 48 formula units, with the dopants filling whole columns along c, stress-free: the element X changes", "AlN with n Y on cation sites, in a cell of 48 formula units, with the dopants filling whole columns along c, stress-free: the number n changes"], "method": "Plane-wave PAW DFT in our DFT code, with static nuclei, in a neutral periodic cell of 48 formula units, Al36Y12N48. Structures were searched with the learned potential PET-MAD, which also proposed the steps, and relaxed on r²SCAN+rVV10's forces at the k-point (¼, ¼, ¼). Values in r²SCAN, PBEsol and LDA are each relaxed again in that functional, on its own lattice, and HSE06's are single points on the r²SCAN+rVV10 structures. Energies, gaps and charges are taken on four k-points that include Γ, after a search for lower electronic states, which also tries spin in the main method, and in the others if the gap is narrow. A gap is between the last filled and the first empty level there, a defect's included. The smooth cutoff is centred at 570 eV, or 510 eV in HSE06. The cell's size and c/a are free, and it keeps its hexagonal shape. Coordinations are Hoppe's effective ones, with their weighted bond lengths. The dopants' and vacancies' sites aren't searched again in the reversed state, so it can differ in energy. Uniform reversal is a climbing elastic band on which the columns of atoms along c are held in step. The atoms are otherwise free. A barrier is its top over the starting state. That top wasn't tested for a second unstable direction, so a lower way may lie beside it. The polarisation is half the charge that a reversal moves along c, by Berry phases. Those phases, and the images' and the reversed state's energies, are at (¼, ¼, ¼). The steepest slope is the field along c at which the band's own path would run downhill throughout. Nothing is relaxed in a field, so it only estimates the intrinsic coercive field. Real films switch by nuclei and moving walls, at lower fields. The free path holds no atoms, and its barrier depends on the cell's size. It was searched with PET-MAD, on which its way between the saddles rests. The other methods have only the saddle that is highest in the main one.", "known_errors": ["The checks against measurements give mean differences, for r²SCAN+rVV10 unless another method is named. Our marks were set beforehand. A value's is in brackets, and changes between compositions or stresses have to be within 50% of their size, with 80% going the right way.", "The polarisation, against the remanent one of AlScN, AlBN, AlYN, AlGdN, GaScN and ZnMgO films: 7% off on 15 values (mark 10%); the changes are 37% off; 6 of 6 go the right way. This met our marks.", "The steepest slope of a uniform reversal's energy against its polarisation, in stress-free cells, against alloy films' coercive fields: 4.0 times as large on 9 values (mark 50%). This missed our marks. In clamped AlScN it's 6 times. Films switch by nuclei and moving walls.", "That slope's relative changes, against those of coercive fields: the changes are 39% off; 12 of 14 go the right way. This met our marks.", "Barriers have no measured values. Other dopants weren't checked, nor the effects of vacancies.", "VASP's r²SCAN+rVV10 differs by 1% on 6 barriers (of 228 meV per formula unit on average).", "In undoped crystals, on 24 barriers (of 409 meV per formula unit on average), the differences from the RPA are 3% for r²SCAN+rVV10, 4% for r²SCAN, 8% for PBEsol, 4% for LDA and 2% for HSE06.", "The free path is searched twice, the second time harder, and the lower sound one is kept. ", "Our DFT code warns that the Berry phases' mesh is coarse, but 2×2×4 k-points changed 7 polarisations by 0.2% at most.", "Another quasi-random arrangement of the dopants changed 12 uniform barriers by 4% on average, and 19 meV per formula unit at most."], "starting_state": {"r²SCAN+rVV10": {"a_A": 3.283, "c_A": 5.108, "c_over_a": 1.556, "mean_u": 0.3903, "least_and_most_buckling_of_a_column_A": [0.18, 0.74], "volume_per_cation_site_A3": 23.84, "by_element": {"Al": {"coordination": 3.9, "bond_A": 1.91, "bader_charge_e": 2.48}, "Y": {"coordination": 4.1, "bond_A": 2.238, "bader_charge_e": 1.98}, "N": {"coordination": 3.5, "bond_A": 1.939, "bader_charge_e": -2.36}}}, "gap_eV": {"r²SCAN+rVV10": 3.46, "HSE06": 4.24}}, "uniform_reversal": {"by the layered hexagonal structure": {"motion": "Each buckled layer flattens, and buckles the other way.", "barrier_meV_per_formula_unit": {"r²SCAN+rVV10": 310.0, "r²SCAN": 316.9, "PBEsol": 256.2, "LDA": 263.4, "HSE06": 298.3}, "polarisation_uC_per_cm2": {"r²SCAN+rVV10": 112.4, "r²SCAN": 112.2, "PBEsol": 111.3, "LDA": 112.9}, "steepest_slope_as_a_field_there_and_back_MV_per_cm": {"r²SCAN+rVV10": [32.5, 32.5], "r²SCAN": [33.5, 33.5], "PBEsol": [27.3, 27.3], "LDA": [28.3, 28.3]}, "reversed_state's_energy_meV_per_formula_unit": {"r²SCAN+rVV10": 0.0, "r²SCAN": 0.0, "PBEsol": 0.0, "LDA": 0.0}, "r²SCAN+rVV10": {"anions'_mean_travel_against_the_cations_A": 1.12, "effective_charge_of_an_anion_over_that_travel_e": -2.99, "images": {"charge_switched_uC_per_cm2": [0.0, 5.8, 13.9, 26.3, 46.2, 75.6, 112.4, 149.2, 178.5, 198.5, 210.9, 219.0, 224.8], "energy_meV_per_formula_unit": [0.0, 13.0, 50.6, 109.2, 186.8, 269.4, 309.4, 269.4, 186.8, 109.2, 50.6, 13.0, 0.0], "largest_force_left_eV_per_A": 0.04}}, "top": {"r²SCAN+rVV10": {"a_A": 3.436, "c_A": 4.543, "c_over_a": 1.322, "mean_u": 0.5, "least_and_most_buckling_of_a_column_A": [0.0, 0.0], "volume_per_cation_site_A3": 23.22, "by_element": {"Al": {"coordination": 3.8, "bond_A": 1.95, "bader_charge_e": 2.49}, "Y": {"coordination": 4.9, "bond_A": 2.228, "bader_charge_e": 1.97}, "N": {"coordination": 3.8, "bond_A": 1.999, "bader_charge_e": -2.36}}}, "gap_eV": {"r²SCAN+rVV10": 1.77, "HSE06": 2.46}}}}, "lowest_free_path_found": {"search": "PET-MAD relaxed 10 paths, towards 1 reversed state. The one that was kept, by its r²SCAN+rVV10 top, began as the route by the layered hexagonal structure, taken by single columns. It has 18 high summits in PET-MAD, of which r²SCAN+rVV10 refined 1.", "barrier_meV_per_formula_unit": {"r²SCAN+rVV10": 78.6, "r²SCAN": 74.8, "PBEsol": 75.6, "LDA": 79.2, "HSE06": 74.0}, "r²SCAN+rVV10": {"barrier_eV_per_cell": 3.77, "barrier_over_the_lowest_uniform_one": 0.25, "columns_at_the_top": {"under a fifth of the way": 7, "on their way": 1, "over four fifths of the way": 16}}, "top": {"r²SCAN+rVV10": {"a_A": 3.295, "c_A": 5.165, "c_over_a": 1.567, "mean_u": 0.5356, "least_and_most_buckling_of_a_column_A": [-0.75, 0.75], "volume_per_cation_site_A3": 24.29, "by_element": {"Al": {"coordination": 3.9, "bond_A": 1.904, "bader_charge_e": 2.49}, "Y": {"coordination": 4.0, "bond_A": 2.234, "bader_charge_e": 1.98}, "N": {"coordination": 3.4, "bond_A": 1.934, "bader_charge_e": -2.36}}}, "gap_eV": {"r²SCAN+rVV10": 3.12, "HSE06": 3.86}}}, "changes": {"from": "AlN with Y on 25% of the cation sites, stress-free", "the barrier to uniform reversal by the layered hexagonal structure, in meV per formula unit": {"r²SCAN+rVV10": 75.8, "r²SCAN": 75.1, "PBEsol": 67.5, "LDA": 72.7, "HSE06": 71.8, "methods_agree_on_the_sign": "yes"}, "the barrier on the lowest free path found, in meV per formula unit": {"r²SCAN+rVV10": 20.2, "r²SCAN": 21.2, "PBEsol": 16.1, "LDA": 16.3, "HSE06": 21.1, "methods_agree_on_the_sign": "yes"}, "the polarisation that reverses by the layered hexagonal structure, in μC/cm²": {"r²SCAN+rVV10": 0.2, "r²SCAN": 0.0, "PBEsol": 0.3, "LDA": 0.4, "methods_agree_on_the_sign": "too close to tell"}}, "r²SCAN+rVV10_structure_at_the_top_by_the_layered_hexagonal_structure": {"cell_A": [[10.307, 0.0, 0.0], [0.0, 11.901, 0.0], [0.0, 0.0, 9.085]], "fractional_positions": {"Al": "0.9901 0.0028 0.9726; 0.1527 0.2509 0.9725; 0.9963 0.1609 0.2225; 0.1591 0.4114 0.2225; 0.9901 0.0028 0.4726; 0.1527 0.2509 0.4725; 0.9963 0.1609 0.7225; 0.1591 0.4114 0.7225; 0.0028 0.5094 0.9726; 0.1511 0.7617 0.9725; 0.0031 0.6771 0.2226; 0.1498 0.9251 0.2225; 0.0028 0.5094 0.4726; 0.1511 0.7617 0.4725; 0.0031 0.6771 0.7226; 0.1498 0.9251 0.7225; 0.5080 0.2319 0.9726; 0.3227 0.1710 0.2226; 0.5080 0.2319 0.4726; 0.3227 0.1710 0.7226; 0.4991 0.7636 0.9726; 0.5052 0.9302 0.2226; 0.4991 0.7636 0.4726; 0.5052 0.9302 0.7226; 0.6762 0.9944 0.9726; 0.8308 0.2367 0.9725; 0.6702 0.1467 0.2226; 0.6762 0.9944 0.4726; 0.8308 0.2367 0.4725; 0.6702 0.1467 0.7226; 0.6792 0.4974 0.9726; 0.8437 0.7587 0.9727; 0.8400 0.9216 0.2226; 0.6792 0.4974 0.4726; 0.8437 0.7587 0.4727; 0.8400 0.9216 0.7226", "Y": "0.3266 0.0037 0.9726; 0.5152 0.3919 0.2226; 0.3266 0.0037 0.4726; 0.5152 0.3919 0.7226; 0.3307 0.4880 0.9726; 0.3206 0.6759 0.2226; 0.3307 0.4880 0.4726; 0.3206 0.6759 0.7226; 0.8550 0.4079 0.2226; 0.8550 0.4079 0.7226; 0.6711 0.6806 0.2226; 0.6711 0.6806 0.7226", "N": "0.9946 0.0056 0.2226; 0.1536 0.2487 0.2226; 0.9964 0.1633 0.4725; 0.1398 0.4071 0.4725; 0.9946 0.0056 0.7226; 0.1536 0.2487 0.7226; 0.9964 0.1633 0.9725; 0.1398 0.4071 0.9725; 0.0263 0.5208 0.2226; 0.1447 0.7710 0.2225; 0.9985 0.6702 0.4726; 0.1389 0.9166 0.4725; 0.0263 0.5208 0.7226; 0.1447 0.7710 0.7225; 0.9985 0.6702 0.9726; 0.1389 0.9166 0.9725; 0.3197 0.0066 0.2226; 0.5019 0.2072 0.2226; 0.3263 0.1941 0.4726; 0.5316 0.3949 0.4726; 0.3197 0.0066 0.7226; 0.5019 0.2072 0.7226; 0.3263 0.1941 0.9726; 0.5316 0.3949 0.9726; 0.3230 0.4789 0.2225; 0.4926 0.7780 0.2226; 0.3262 0.6892 0.4726; 0.5179 0.9201 0.4727; 0.3230 0.4789 0.7225; 0.4926 0.7780 0.7226; 0.3262 0.6892 0.9726; 0.5179 0.9201 0.9727; 0.6747 0.9909 0.2226; 0.8287 0.2232 0.2225; 0.6711 0.1545 0.4726; 0.8421 0.4143 0.4726; 0.6747 0.9909 0.7226; 0.8287 0.2232 0.7225; 0.6711 0.1545 0.9726; 0.8421 0.4143 0.9726; 0.6793 0.5009 0.2226; 0.8565 0.7666 0.2226; 0.6686 0.6708 0.4726; 0.8355 0.9187 0.4726; 0.6793 0.5009 0.7226; 0.8565 0.7666 0.7226; 0.6686 0.6708 0.9726; 0.8355 0.9187 0.9726"}}, "run_times": ["one route's r²SCAN+rVV10 relaxations and elastic bands in our DFT code, with starts and steps from PET-MAD (96 atoms): 858 s on 8 vCPUs (Intel Xeon).", "a search for paths with PET-MAD, and its r²SCAN+rVV10 saddles in our DFT code, 2 runs (96 atoms): 4,280 to 4,514 s each on 16 vCPUs (Intel Xeon).", "r²SCAN+rVV10 single points in our DFT code, with a search for lower electronic states and Bader charges (96 atoms): 550 s on 8 vCPUs (AMD EPYC).", "the phases, bands and saddle relaxed again in r²SCAN, in our DFT code, with steps from PET-MAD (96 atoms): 626 s on 8 vCPUs (Intel Xeon).", "r²SCAN single points in our DFT code, with a search for lower electronic states (96 atoms): 429 s on 8 vCPUs (Intel Xeon).", "the phases, bands and saddle relaxed again in PBEsol, in our DFT code, with steps from PET-MAD (96 atoms): 965 s on 8 vCPUs (Intel Xeon).", "PBEsol single points in our DFT code, with a search for lower electronic states (96 atoms): 85 s on 8 vCPUs (Intel Xeon).", "the phases, bands and saddle relaxed again in LDA, in our DFT code, with steps from PET-MAD (96 atoms): 864 s on 8 vCPUs (Intel Xeon).", "LDA single points in our DFT code, with a search for lower electronic states (96 atoms): 69 s on 8 vCPUs (AMD EPYC).", "HSE06 single points in our DFT code, with a search for lower electronic states (96 atoms): 33 s on one H100.", "r²SCAN+rVV10 single points in our DFT code, with a search for lower electronic states and Berry phases (96 atoms): 402 s on 8 vCPUs (AMD EPYC).", "r²SCAN single points in our DFT code, with a search for lower electronic states and Berry phases (96 atoms): 463 s on 8 vCPUs (Intel Xeon).", "PBEsol single points in our DFT code, with a search for lower electronic states and Berry phases (96 atoms): 90 s on 8 vCPUs (AMD EPYC).", "LDA single points in our DFT code, with a search for lower electronic states and Berry phases (96 atoms): 97 s on 8 vCPUs (Intel Xeon)."]}